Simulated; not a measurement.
{"formula": "C20H30Li2N2O12", "space_group": "P-1", "property": "band gap", "method": {"name": "HSE06, without phonons or spin–orbit coupling, but for the values that name the coupling", "program": "dft", "known_error": ""}, "notes": ["Coordinates of k are in the reciprocal axes of the conventional cell."], "values": {"band_gap_eV": 3.14, "gap_type": "direct", "valence_top_at": "zone-boundary point k = (0, 0.5, −0.5)", "conduction_bottom_at": "zone-boundary point k = (0, 0.5, −0.5)", "least_direct_gap_eV": 3.14, "band_gap_with_spin_orbit_eV": 3.14}, "structure": {"cell": {"a": 7.371, "b": 8.11, "c": 10.412, "alpha": 99.23, "beta": 107.92, "gamma": 90.47}, "sites": [["Li", "2i", 0.2286, 0.1614, 0.4465], ["C", "2i", 0.0161, 0.4278, 0.1169], ["C", "2i", 0.0216, 0.3546, 0.2405], ["C", "2i", 0.1119, 0.4496, 0.9192], ["C", "2i", 0.133, 0.3761, 0.0345], ["C", "2i", 0.2338, 0.0558, 0.8608], ["C", "2i", 0.3028, 0.9841, 0.7563], ["C", "2i", 0.3443, 0.1815, 0.9628], ["C", "2i", 0.41, 0.8349, 0.1461], ["C", "2i", 0.4804, 0.0385, 0.7527], ["C", "2i", 0.4787, 0.7635, 0.0407], ["O", "2i", 0.0529, 0.2764, 0.5361], ["O", "2i", 0.0848, 0.586, 0.6887], ["O", "2i", 0.1291, 0.2381, 0.2714], ["O", "2i", 0.2115, 0.9235, 0.4121], ["O", "2i", 0.455, 0.5722, 0.686], ["O", "2i", 0.485, 0.2803, 0.5187], ["N", "2i", 0.2727, 0.2604, 0.0693], ["H", "2i", 0.011, 0.6718, 0.5453], ["H", "2i", 0.0793, 0.3715, 0.6114], ["H", "2i", 0.1081, 0.8595, 0.4261], ["H", "2i", 0.0937, 0.0159, 0.8623], ["H", "2i", 0.1998, 0.4118, 0.8547], ["H", "2i", 0.2382, 0.1829, 0.1273], ["H", "2i", 0.2173, 0.8862, 0.677], ["H", "2i", 0.2719, 0.7918, 0.1494], ["H", "2i", 0.319, 0.8514, 0.4303], ["H", "2i", 0.3283, 0.5833, 0.6969], ["H", "2i", 0.3954, 0.6646, 0.961], ["H", "2i", 0.4671, 0.0176, 0.3294], ["H", "2i", 0.4537, 0.3734, 0.2258], ["H", "2i", 0.4848, 0.3748, 0.5906], ["H", "2i", 0.4914, 0.6689, 0.555]], "relaxed_in": "r²SCAN+rVV10", "starting_structure": "a measured one from the Crystallography Open Database"}, "ground_state": {"method": "r²SCAN+rVV10", "program": "dft", "energy_above_hull_meV_per_atom": 109, "band_gap_eV": 2.39, "magnetic_order": "none"}, "notes_on_the_results": {"notes": ["Spin–orbit coupling doesn't change the gap in r²SCAN on this structure, and so is taken not to change HSE06's.", "The remaining notes are on the crystal's structure and ground state.", "Its volume ends 5% smaller than in the measured structure from which it began. The calculation leaves out thermal and zero-point expansion."]}, "run_times": {"this_property": ["HSE06 single point with band energies (66 atoms, 18 k-points, bands at 6 k-points): 57 s on 32 vCPUs (Intel Xeon).", "r²SCAN single point, 2 runs (66 atoms): 8 s (18 k-points) and 30 s (75 k-points) on 16 vCPUs (Intel Xeon).", "r²SCAN single point with band energies, 2 runs (66 atoms, 18 k-points): 13 s (bands at 54 k-points) and 39 s (bands at 89 k-points) on 16 vCPUs.", "r²SCAN+SOC single point with band energies (66 atoms, 18 k-points, with a search for the band edges over many further k-points): 32 s on 16 vCPUs (Intel Xeon).", "Together these used 63 vCPU-minutes.", "Of these, the runs added for a study of the band edges with spin–orbit coupling (methods run: r²SCAN, r²SCAN+SOC) used 33 vCPU-minutes.", "A calculation may also rest on runs that weren't added for it."]}}